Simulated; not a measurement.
{"formula": "Mn2Fe2IrPtAl2", "space_group": "P-4m2", "property": "plasma frequency and Fermi velocity", "method": {"name": "r²SCAN", "program": "The DFT code and BoltzTraP2 26.3.1", "known_error": "In our tests on 28 metals, its plasma frequencies missed the measured ones by 13% in the median and were mostly too high, most of all in the magnets Fe and FeSn, at 1.7 and 2.6 times the measured."}, "notes": ["BoltzTraP2 interpolated the bands from 312 irreducible k-points. The sums over the Fermi surface are at 300 K, without spin–orbit coupling, averaged over magnetic domains. The plasma frequency is Drude's, unscreened. All electrons are taken to have one mean free path λ, which isn't calculated. Correlations that make electrons heavier are left out.", "These are the figures of the magnetic order that is given, and can change much with that order.", "The remaining notes are on the crystal's structure and ground state.", "r²SCAN puts the magnetic metals Cr, Fe and Co too low in energy beside many of their compounds, so one that has been made can seem unstable, most of all where that element is among its competing phases.", "r²SCAN can give a metal moments that are too large, or that the real one lacks, and can choose the wrong order."], "caution": "The crystal's structure or ground state is in some doubt; see the notes after the results.", "structure": {"cell": {"a": 4.062, "c": 6.568}, "sites": [["Mn", "2g", 0, 0.5, 0.2461], ["Fe", "1a", 0, 0, 0], ["Fe", "1c", 0.5, 0.5, 0.5], ["Ir", "1b", 0.5, 0.5, 0], ["Pt", "1d", 0, 0, 0.5], ["Al", "2g", 0, 0.5, 0.7533]], "relaxed_in": "r²SCAN", "starting_structure": "a calculated one from the Open Quantum Materials Database"}, "values": {"plasma_frequency_eV": 2.86, "rms_fermi_velocity_1e5_m_per_s": 3.29, "resistivity_times_mean_free_path_1e-16_ohm_m2": 22.5, "lowest_plasma_frequency_eV": 2.02, "highest_plasma_frequency_eV": 3.2, "resistivity_times_mean_free_path_along_best_axis_1e-16_ohm_m2": 18.8, "resistivity_times_mean_free_path_along_worst_axis_1e-16_ohm_m2": 36.5, "spin_polarisation_of_current_percent": 13}, "ground_state": {"method": "r²SCAN", "program": "dft", "energy_above_hull_meV_per_atom": 108, "magnetic_order": "ferrimagnetic"}, "notes_on_the_results": {"notes": ["The plasma frequency is 3.20 eV in the ab plane and 2.02 along c, with a root mean square of 2.86.", "The resistivity times λ is 18.8 × 10⁻¹⁶ Ω m² in the ab plane and 36.5 along c, with a harmonic mean of 22.5.", "The mean plasma frequency is 2.16 eV for the majority spin and 1.89 eV for the minority spin, which add in squares. In these sums the two spins have 0.17 and 0.22 states per eV and atom, with root-mean-square velocities of 3.72 and 2.91 × 10⁵ m/s. With one relaxation time, the current's spin polarisation is 13%, in favour of the majority spin.", "The remaining notes are on the crystal's structure and ground state.", "A non-collinear magnetic order, of which none was calculated, is likely to be lower.", "In its magnetic order, a distortion shifts atoms by up to 0.02 Å, which is averaged out in the structure that is given."]}, "run_times": {"this_property": ["r²SCAN single point with band energies, 3 runs (8 atoms, 810 k-points, spin-polarised): from 15 s (bands at 123 k-points) to 63 s (bands at 320 k-points) on 16 vCPUs, summing to 2.2 min.", "BoltzTraP2, band interpolation and Boltzmann transport, 2 runs (8 atoms, 10 bands): 4 s (123 irreducible k-points) and 5 s (312 irreducible k-points) on 4 vCPUs (AMD EPYC).", "Together these used 35 vCPU-minutes."]}}